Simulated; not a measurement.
{"material": "amorphous Al₃₉Si₃₁Hf₂₁Zr₉ oxynitride with 50% N", "nominal_atomic_percent": {"Al": 15.96, "Hf": 8.59, "N": 29.54, "O": 29.54, "Si": 12.68, "Zr": 3.68}, "how_its_cells_were_made": "The learned potential PET-MAD-S 1.6 cooled 6 melts of about 103 atoms (starting temperature 4100 to 4400 K) at 91 to 97 K/ps, with its pressure corrected to DFT's, to 45% of their starting temperature, and then to 300 K in a few ps. VASP, in r²SCAN+rVV10 without spin, then relaxed each glass's atoms and volume at 0 K. Springs kept the hot anions from pairing. So fast a quench leaves more disorder than a real glass has, and the composition may really crystallise or unmix.", "cell": "Number 6 of 6. One cell's values scatter about the glass's.", "atoms_in_the_cell": {"Al": 17, "Hf": 9, "N": 31, "O": 31, "Si": 13, "Zr": 4}, "structure": {"method": "A learned potential's quench, last relaxed in r²SCAN+rVV10 by our DFT code.", "cubic_cell_side_angstrom": 10.629, "positions_angstrom": {"Al": [[3.05, 2.31, 8.58], [3.09, 8.25, 1.46], [6.51, 2.15, 4.18], [0.16, 6.53, 4.92], [3.97, 3.56, 6.04], [6.1, 2.22, 0.06], [2.05, 10.56, 2.53], [0.54, 2.06, 1.65], [7.78, 3.7, 8.46], [4.85, 6.34, 1.23], [3.39, 0.59, 0.24], [8.88, 8.19, 5.49], [0.6, 7.11, 8.38], [9.43, 9.13, 10.22], [5.84, 6.12, 7.15], [9.0, 2.84, 6.22], [8.63, 1.53, 0.17]], "Hf": [[1.01, 0.04, 9.34], [6.32, 9.52, 5.78], [10.31, 4.9, 2.35], [7.99, 0.28, 8.28], [6.26, 9.33, 10.57], [7.68, 7.32, 2.52], [4.11, 5.85, 3.96], [7.23, 5.09, 4.85], [1.32, 3.12, 4.41]], "N": [[3.35, 0.47, 8.98], [9.29, 7.03, 8.01], [8.98, 6.21, 5.41], [9.64, 0.35, 9.63], [1.54, 0.6, 0.61], [6.62, 7.74, 6.83], [7.8, 8.86, 9.37], [5.89, 0.28, 7.55], [4.87, 5.91, 8.66], [6.98, 0.72, 10.21], [7.3, 5.04, 7.17], [9.59, 4.14, 7.51], [8.41, 9.5, 6.8], [4.63, 2.97, 7.73], [3.17, 7.22, 5.22], [3.22, 3.8, 9.71], [2.54, 7.38, 8.07], [0.59, 3.74, 0.72], [4.8, 8.81, 9.2], [2.25, 9.78, 4.28], [1.18, 2.02, 8.35], [4.21, 9.51, 6.45], [7.87, 8.67, 4.06], [2.1, 1.85, 2.85], [8.25, 5.2, 2.53], [10.6, 2.25, 5.69], [7.61, 2.17, 7.37], [9.25, 8.61, 1.37], [3.44, 7.02, 0.12], [3.53, 4.88, 1.98], [3.82, 10.0, 1.64]], "O": [[9.5, 1.14, 1.65], [6.14, 6.4, 3.65], [6.25, 7.61, 1.09], [6.57, 10.06, 2.02], [7.29, 2.75, 1.3], [0.59, 6.44, 1.14], [4.48, 1.94, 0.68], [3.44, 3.81, 4.33], [0.04, 8.39, 5.36], [5.99, 5.02, 1.0], [4.93, 9.35, 4.08], [10.39, 10.5, 3.97], [7.94, 3.22, 4.83], [0.81, 5.54, 9.26], [7.36, 0.62, 4.46], [4.02, 7.33, 2.6], [1.42, 8.75, 1.93], [8.83, 3.06, 9.82], [6.2, 3.6, 9.52], [0.96, 10.57, 6.58], [10.17, 7.06, 3.22], [6.05, 3.71, 3.28], [5.43, 2.31, 5.57], [5.15, 1.27, 3.2], [5.25, 5.15, 5.66], [2.89, 4.87, 6.63], [2.54, 2.18, 6.05], [0.38, 8.65, 9.45], [0.9, 5.12, 4.07], [0.86, 6.38, 6.55], [10.43, 3.06, 3.07]], "Si": [[3.88, 7.31, 9.11], [0.06, 7.82, 1.86], [5.91, 1.93, 7.1], [8.92, 5.65, 7.08], [5.13, 10.32, 2.74], [2.51, 6.44, 6.65], [3.5, 8.93, 5.05], [4.7, 4.24, 8.98], [4.42, 10.05, 8.04], [6.98, 4.22, 1.95], [7.98, 8.13, 7.85], [1.13, 1.6, 6.69], [0.76, 9.84, 5.07]], "Zr": [[0.11, 3.68, 9.2], [3.85, 2.91, 2.48], [8.58, 10.41, 3.08], [2.22, 5.13, 0.32]]}}, "density": {"method": "The volume that VASP's r²SCAN+rVV10 gave after the learned potential's quench.", "known_error": "It was 4% from the measured density (root mean square) in 45 oxide glasses and dense films.", "g_per_cm3": 5.15}, "thermal_conductivity": {"method": "Calculated by the harmonic theory of Allen and Feldman, in r²SCAN+rVV10 without spin, by our plane-wave PAW DFT code. That relaxed the cell's atoms again at its volume, to 0.003 eV/Å, and found its force constants by perturbation theory, at 500 eV and Γ. They were interpolated to 4×4×4 wavevectors, with the long-ranged forces of the Born charges. A mode's diffusivity sums its couplings to the others by the heat flux, and we gave that sum's delta function a Gaussian's standard deviation of 1.4 meV, which is four spacings of the lower half of the modes. The modes have Bose–Einstein statistics, and the structure is frozen at every temperature. Anharmonicity, the long free paths of sound waves, any electrons' heat and a film's interfaces are left out.", "known_error": "It usually reads low, and it failed its check on films. For about 55 bulk oxide glasses at room temperature, it gave a median 0.8 of the measured value, and 0.65 to 1.1 for eight in ten. About a quarter of those were measured as diffusivities, which we multiplied by our own heat capacities. For 19 oxide and nitride films the median was 0.8 too, but that range was 0.5 to 1.6, and it predicted the changes between one laboratory's films no better than assuming none. In–Zn and In–Ga–Zn oxides read 0.45 to 0.75, and no oxide of Hf or Zr could be checked. Other temperatures are nearly unchecked, and the cold values can be much lower still, as Si₃N₄'s was at 100 K.", "cautions": ["Some of these results are doubtful; see the notes after them."], "at_300_k_w_per_m_k": 0.968, "along_x_y_and_z_at_300_k_w_per_m_k": [0.931, 1.01, 0.96], "by_temperature_w_per_m_k": {"100 K": 0.364, "150 K": 0.574, "200 K": 0.743, "250 K": 0.871, "300 K": 0.968, "400 K": 1.1, "500 K": 1.17, "600 K": 1.22}, "notes_on_the_results": {"cautions": ["In this cell, halving or doubling the Gaussian changes the value at 100 K by 12%."]}}, "dielectric_response": {"method": "Perturbation theory in r²SCAN+rVV10 by our DFT code, on a shifted 2×2×2 mesh, with the ions' part from the harmonic modes at Γ. One soft mode can dominate that part in a cell.", "known_error": "These weren't themselves checked against measurements. In 356 oxide cells both constants were a median 2% above those of a method in VASP, whose static constant erred by about 25% against measured oxides. That one was 1.6 to 1.8 times too high for five of nine films with much La or Zr, and only 0.4 to 0.6 of the four highest measured constants, those of Nb₂O₅, SrTa₂O₆, LaLuO₃ and a bismuth borate.", "electronic_dielectric_constant": 4.32, "static_dielectric_constant": 12.8, "mean_born_charges_e": {"Al": 2.95, "Hf": 4.39, "N": -2.65, "O": -2.23, "Si": 3.27, "Zr": 4.8}}, "run_times": ["r²SCAN+rVV10 relaxation, perturbation theory with a field and Allen–Feldman sums in our DFT code (105 atoms): 494 s on 16 vCPUs (AMD EPYC)."]}